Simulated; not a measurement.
{"formula": "CuCrTaS4", "space_group": "Imma", "property": "relaxed structure and formation energy", "method": {"name": "r²SCAN", "program": "dft", "known_error": "On magnetic metals in our tests, it missed measured formation enthalpies by 0.08 eV per atom and volumes by 2% on average. Its competing phases and elements may have used one too. Put on one zero, their energies agreed within 0.13 meV per atom in nine of ten, but about one magnetic run in fifty ended in another state."}, "notes": ["A learned potential took the relaxation's first steps, and DFT finished it. No distortion of lower symmetry was looked for, except any that an order of spins or orbitals brings, so the crystal may be unstable against one.", "The values with spin–orbit coupling rest on a further run, with no atom moved and the spins started along c. All the others leave it out.", "The hull is built from a list of measured and predicted phases of these elements, in the same method. Most of those were relaxed by a learned potential and then loosely by DFT, which in a few left the potential's cell as it was.", "In our tests the cohesive energies of 22 transition metals missed by 0.4 eV per atom on average, and a compound carries its elements' errors in proportion.", "The states at the Fermi level are averaged over about 0.1 eV.", "A label such as S1 counts that element's sites, in the structure's order.", "The formation energy is relative to fcc Cu, antiferromagnetic bcc Cr, bcc Ta and orthorhombic S₈.", "Our list of phases has no other structure of this formula, so none was compared.", "A non-collinear magnetic order, of which none was calculated, may be lower.", "Without a U, r²SCAN can turn an insulating sulfide or selenide with moments into a metal, as r²SCAN did GaV₄S₈ in our tests, though most such metals had no gap in HSE06 either.", "r²SCAN can give a metal moments that are too large, or that the real one lacks, and can choose the wrong order."], "caution": "Some of these results are doubtful; see the notes after them.", "structure": {"cell": {"a": 6.883, "b": 7.23, "c": 9.969}, "sites": [["Cu", "4e", 0, 0.25, 0.628], ["Cr", "4a", 0, 0, 0], ["Ta", "4c", 0.25, 0.25, 0.25], ["S", "8h", 0, 0.0046, 0.2436], ["S", "8i", 0.235, 0.25, 0.0038]], "relaxed_in": "r²SCAN", "before_relaxation": {"source": "a calculated one from the Alexandria database", "space_group": "Imma", "cell": {"a": 6.9, "b": 7.263, "c": 9.951}, "sites": [["Cu", "4e", 0, 0.25, 0.6277], ["Cr", "4a", 0, 0, 0], ["Ta", "4c", 0.25, 0.25, 0.25], ["S", "8h", 0, 0.0045, 0.2435], ["S", "8i", 0.2324, 0.25, 0.0022]]}}, "values": {"formation_energy_eV_per_atom": -0.964, "energy_above_hull_meV_per_atom": 46, "cohesive_energy_eV_per_atom": 4.84, "band_gap_eV": 0.0, "states_at_fermi_level_per_eV_per_atom": 0.33, "unenhanced_sommerfeld_coefficient_mJ_per_K2_per_mol_of_atoms": 0.77, "density_g_per_cm3": 5.69, "volume_Å3_per_atom": 17.72, "magnetic_order": "antiferromagnetic", "kind_of_order_is_decided_in_this_method": false, "net_moment_μB_per_formula_unit": 0.0, "formation_energy_with_spin_orbit_eV_per_atom": -0.962, "band_gap_with_spin_orbit_eV": 0.0, "states_at_fermi_level_with_spin_orbit_per_eV_per_atom": 0.33, "dimensions_of_bonding": 3, "is_polar": false, "nearest_neighbours_Å": {"Cu–S": 2.24, "Cr–S": 2.43, "Ta–S": 2.46}, "neighbours": {"Cu": "4 S (2 at 2.24 and 2 at 2.25 Å) [CuS₄ tetrahedron]", "Cr": "6 S at 2.43 Å [CrS₆ octahedron, angles 84 to 96°]", "Ta": "6 S (2 at 2.46 and 4 at 2.47 Å) [TaS₆ octahedron, angles 87 to 93°]", "S1": "1 Cu at 2.24 Å, 1 Cr at 2.43 Å and 2 Ta at 2.47 Å", "S2": "1 Cu at 2.25 Å, 2 Cr at 2.43 Å and 1 Ta at 2.46 Å"}, "shortest_distances_of_other_pairs_Å": {"Ta–Ta": 3.44, "Cr–Ta": 3.53, "Cr–Cr": 3.61}, "lowest_mixture_of_other_formulas": [{"formula": "Cu2Cr3TaS8", "space_group": "Pmna", "share_of_atoms": 0.667, "formation_energy_eV_per_atom": -0.972, "structure_is_from": "the Materials Project"}, {"formula": "Cu2Ta3S6", "space_group": "Cmc2_1", "share_of_atoms": 0.175, "formation_energy_eV_per_atom": -1.046, "structure_is_from": "the Materials Project"}, {"formula": "CuTa3S6", "space_group": "Cmc2_1", "share_of_atoms": 0.159, "formation_energy_eV_per_atom": -1.131, "structure_is_from": "our own calculations"}], "energy_above_that_mixture_meV_per_atom": 46}, "notes_on_the_results": {"notes": ["Through its 4 S, Cu shares corners with 6 Cr and 6 Ta. Through its 6 S, Cr shares edges with 2 Cr and 4 Ta, and corners with 6 Cu. Through its 6 S, Ta shares edges with 4 Cr and 2 Ta, and corners with 6 Cu.", "The magnetic order is undecided, since the lowest states are too close to rank with confidence.", "In its magnetic order, a distortion strains the crystal by up to 0.2%, which is averaged out in the structure that is given."]}, "run_times": {"relaxation_and_ground_state": ["The learned potential PET-OMat, first guess at the structure, which DFT may not use (14 atoms): 15 s on 4 vCPUs (AMD EPYC).", "r²SCAN single point, 2 runs (14 atoms): 15 s (48 k-points, spin-polarised) and 15 s (192 k-points, light settings) on 4 vCPUs (AMD EPYC).", "r²SCAN single point, 17 runs (spin-polarised): from 9 s (14 atoms, 200 k-points, light settings) to 49 s (28 atoms, 192 k-points) on 16 vCPUs (AMD EPYC), summing to 7.7 min.", "r²SCAN relaxation, 2 runs (spin-polarised): 22 s (14 atoms, 180 k-points, 5 steps) and 42 s (28 atoms, 75 k-points, 4 steps) on 16 vCPUs (AMD EPYC).", "r²SCAN single point with band energies (28 atoms, 192 k-points, bands at 162 k-points, spin-polarised): 1.8 min on 16 vCPUs (AMD EPYC).", "r²SCAN single point with density of states (28 atoms, 48 k-points, 384-point k-mesh for the density of states, spin-polarised): 63 s on 16 vCPUs (AMD EPYC).", "r²SCAN+SOC single point with density of states (28 atoms, 48 k-points, 384-point k-mesh for the density of states): 23 min on 16 vCPUs (AMD EPYC).", "Together these used 9.4 vCPU-hours."]}}